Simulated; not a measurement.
{"formula": "La5Ir2Sn2", "space_group": "Cmce", "property": "Mössbauer parameters", "of": {"nucleus": "119Sn"}, "method": {"name": "r²SCAN", "program": "dft", "known_error": "In our tests its isomer shifts missed 27 measured ones by 0.12 mm/s on average, and its splittings were typically a quarter off, and too large for tin(II)."}, "notes": ["The parameters are for atoms at rest. Velocities are for the γ ray of 23.87 keV. The splitting has the sign of eQVzz, for the excited level's tabulated quadrupole moment Q of −132 mb (Stone, IAEA, INDC(NDS)-0833, 2021).", "The isomer shift is against CaSnO₃ or SnO₂, from the density at the nucleus by a straight line that is fitted to the measured shifts of 27 sites. How well it ranks similar crystals hasn't been tested.", "Spin–orbit coupling is left out, which can move the gradients at and beside Ir and Sn. In our tests it moved some heavy elements' by next to nothing, and Bi's in Bi₂Se₃ by over half."], "structure": {"cell": {"a": 16.199, "b": 8.888, "c": 7.447}, "sites": [["La", "4a", 0, 0, 0], ["La", "16g", 0.1201, 0.1795, 0.3539], ["Ir", "8f", 0, 0.1206, 0.6381], ["Sn", "8d", 0.2116, 0, 0]], "relaxed_in": "r²SCAN", "starting_structure": "a calculated one from the Alexandria database"}, "values": {"sites": {"Sn": {"isomer_shift_mm_per_s": 2.15, "quadrupole_splitting_mm_per_s": -2.08, "Vzz_1e21_V_per_m2": 24.9, "asymmetry": 0.19, "Vzz_axis": "at 81° to its shortest bond (to La)"}}}, "ground_state": {"method": "r²SCAN", "program": "dft", "energy_above_hull_meV_per_atom": 107, "magnetic_order": "none"}, "notes_on_the_results": {"notes": ["By Löwdin's projections, Sn's valence shell holds 1.47 s and 2.97 p electrons, of which the p orbital along the axis of Vzz holds 0.83 electrons, and the two across it 1.07 each on average. These counts move charge from anions to cations, so they compare only between sites with like neighbours, and to about 0.03 electron. In our tests such counts followed large changes of a gradient, but not always those of about 10%. In a few test crystals an s electron was worth about +3.6 mm/s of shift, and a p electron −0.4."]}, "run_times": {"this_property": ["r²SCAN single point with electric field gradients, 2 runs (18 atoms): 25 s (160 k-points) and 55 s (360 k-points) on 16 vCPUs (Intel Xeon).", "r²SCAN single point (18 atoms, 160 k-points): 44 s on 16 vCPUs (Intel Xeon).", "Together these used 33 vCPU-minutes."]}}